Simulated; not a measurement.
{"material": "ZnSe₀.₉₃₇₅Te₀.₀₆₂₅/Ge on Ge(110)", "family": "junctions between semiconductors of different families", "design": {"substrate": "Ge", "face": "110", "first": "ZnSe0.9375Te0.0625", "second": "Ge"}, "junction": "ZnSe₀.₉₃₇₅Te₀.₀₆₂₅/Ge on Ge(110)", "substrate": "Ge", "face": "110", "method": "VASP. Each layer is strained to the substrate's lattice and relaxed in r²SCAN+rVV10. Its band edges are HSE06's, plus the shift that spin–orbit coupling gives the valence edge in r²SCAN. A superlattice of the two, relaxed in r²SCAN, lines them up. An alloy's conduction edge is the centre of its lowest unfolded valley. Its valence edge comes from the centre of its cell's three top levels, split again by the standard three-band formula, with its parents' calculated splitting under this strain and the cell's own strength of spin–orbit coupling.", "check_against_measurements": {"summary": "Against 14 measured junctions between families, the barrier for holes missed by 0.38 eV on average and by up to 0.75. Ten have germanium or its tin alloy as one side, six of them from one laboratory, and all ten steps came out too large in size. Only two join a III–V to a II–VI, and both came out about 0.2 eV too small. The other two, with silicon and copper chloride, came out 0.6 eV too small, and silicon-rich layers were left out of these rules after that was seen. Ten were measured on (001), where the offset depends on the interface's make-up, and all were calculated on (110). Barriers for electrons missed by 0.34 on average, their changes were no better than predicting none, and the gaps weren't scored.", "properties": {"barrier for holes": {"bar": "missed, with values 0.38 eV off on average against a bar of 0.34, though its error in a change is 0.17 where predicting no change has 0.49", "least_change_taken_as_resolved": "0.65 eV"}}, "failed": {"barrier for electrons": "an error in a change of 0.34 eV, against a bar of 0.17 and 0.33 for predicting no change"}}, "limits": "The atoms are at rest and the interfaces abrupt. Each layer is taken as coherent and uniform, whether or not it could be grown so. This method's gaps are mostly too small, by up to about 0.3 eV in cubic III–V compounds, 0.5 in cubic II–VI ones and 0.9 in ZnO, so it can close a narrow gap that is really open. Real interfaces between families mix and dope each other, which is left out. Against the centre of the top levels in cells of 256 atoms, in r²SCAN without spin–orbit coupling, an alloy's valence edge was mostly within 0.04 eV, but up to 0.12 too low in alloys of very unlike anions, whose highest, partly localised level lay up to 0.18 above it. The small cell also mixes the valleys, so the conduction edge can lie 0.3 eV above the cell's lowest level, and is then uncertain by about 0.1.", "definition": "A barrier is the step in energy that a carrier meets in passing from the first layer into the second, as the mean of the superlattice's two interfaces. For electrons it is the second layer's conduction edge less the first's, and for holes the first layer's valence edge less the second's.", "barriers_eV": {"HSE06": {"electrons": -0.075, "holes": -1.437}, "HSE06 with spin–orbit coupling": {"electrons": -0.075, "holes": -1.395}}, "alignment_as_calculated": "of type I, with both carriers in the second layer, though its smaller barrier is near enough to zero for the method's error to change the type", "first_layer": {"material": "ZnSe0.9375Te0.0625", "cell": "one special quasirandom structure of 32 atoms", "unstrained_a_by_Vegards_law_A": 5.675, "mean_strain_in_plane_percent": -0.44, "strain_along_growth_axis_percent": 0.33, "mean_tensile_stress_in_plane_GPa": -0.5, "mean_bond_lengths_A": {"Zn–Se": 2.445, "Zn–Te": 2.574}, "band_gap_eV": {"HSE06": 2.325, "HSE06 with spin–orbit coupling": 2.186}, "HSE06_valleys_above_conduction_edge_eV": {"Γ": [0.0], "L": [1.19, 1.19, 1.12, 1.12], "X": [1.34, 1.34, 1.31], "Δ": [1.45, 1.45, 1.43]}, "splitting_of_top_two_valence_bands_from_its_parents_under_this_strain_eV": 0.031, "small_cells_own_highest_level_above_the_valence_edge_eV": 0.004, "structure_before_relaxing": {"cell_A": [[7.99, 0.0, 0.0], [0.0, 11.3, 0.0], [0.0, 0.0, 8.047]], "symbols": ["Zn", "Se", "Zn", "Se", "Zn", "Se", "Zn", "Se", "Zn", "Se", "Zn", "Se", "Zn", "Se", "Zn", "Se", "Zn", "Se", "Zn", "Se", "Zn", "Se", "Zn", "Se", "Zn", "Se", "Zn", "Se", "Zn", "Se", "Zn", "Te"], "positions_A": [[0.0, 0.0, 1.006], [0.0, 1.412, 3.018], [1.998, 2.825, 3.018], [1.998, 4.238, 1.006], [0.0, 0.0, 5.029], [0.0, 1.412, 7.041], [1.998, 2.825, 7.041], [1.998, 4.238, 5.029], [0.0, 5.65, 1.006], [0.0, 7.062, 3.018], [1.998, 8.475, 3.018], [1.998, 9.888, 1.006], [0.0, 5.65, 5.029], [0.0, 7.062, 7.041], [1.998, 8.475, 7.041], [1.998, 9.888, 5.029], [3.995, 0.0, 1.006], [3.995, 1.412, 3.018], [5.993, 2.825, 3.018], [5.993, 4.238, 1.006], [3.995, 0.0, 5.029], [3.995, 1.412, 7.041], [5.993, 2.825, 7.041], [5.993, 4.238, 5.029], [3.995, 5.65, 1.006], [3.995, 7.062, 3.018], [5.993, 8.475, 3.018], [5.993, 9.888, 1.006], [3.995, 5.65, 5.029], [3.995, 7.062, 7.041], [5.993, 8.475, 7.041], [5.993, 9.888, 5.029]]}, "structure_after_relaxing": {"cell_A": [[7.99, 0.0, 0.0], [0.0, 11.3, 0.0], [0.0, 0.0, 8.052]], "symbols": ["Zn", "Se", "Zn", "Se", "Zn", "Se", "Zn", "Se", "Zn", "Se", "Zn", "Se", "Zn", "Se", "Zn", "Se", "Zn", "Se", "Zn", "Se", "Zn", "Se", "Zn", "Se", "Zn", "Se", "Zn", "Se", "Zn", "Se", "Zn", "Te"], "positions_A": [[0.008, 0.001, 1.007], [0.016, 1.438, 3.0], [1.998, 2.857, 3.012], [1.998, 4.234, 1.007], [0.09, 0.089, 5.033], [0.016, 1.438, 7.066], [1.998, 2.857, 7.054], [1.998, 4.239, 5.033], [0.012, 5.629, 1.007], [0.019, 7.03, 3.006], [1.998, 8.476, 3.017], [1.998, 9.879, 1.007], [-0.003, 5.649, 5.033], [0.019, 7.03, 7.06], [1.998, 8.476, 7.048], [1.998, 9.882, 5.033], [3.987, 0.001, 1.007], [3.98, 1.438, 3.0], [5.993, 2.83, 3.019], [5.993, 4.233, 1.007], [3.906, 0.089, 5.033], [3.98, 1.438, 7.066], [5.993, 2.83, 7.046], [5.993, 4.231, 5.033], [3.984, 5.629, 1.007], [3.976, 7.03, 3.006], [5.993, 8.397, 2.931], [5.993, 9.889, 1.007], [3.998, 5.649, 5.033], [3.976, 7.03, 7.06], [5.993, 8.397, 7.135], [5.993, 9.885, 5.033]]}}, "second_layer": {"material": "Ge", "cell": "four atoms", "unstrained_a_by_Vegards_law_A": 5.65, "mean_strain_in_plane_percent": 0.0, "strain_along_growth_axis_percent": -0.0, "mean_tensile_stress_in_plane_GPa": -0.1, "mean_bond_lengths_A": {"Ge–Ge": 2.447}, "band_gap_eV": {"HSE06": 0.812, "HSE06 with spin–orbit coupling": 0.716}, "HSE06_valleys_above_conduction_edge_eV": {"L": [-0.0, -0.0, 0.0, 0.0], "Γ": [0.09], "Δ": [0.24, 0.24, 0.24], "X": [0.44, 0.44, 0.44]}, "r2SCAN_splitting_of_top_two_valence_bands_eV": 0.0, "structure_before_relaxing": {"cell_A": [[3.995, 0.0, 0.0], [0.0, 5.65, 0.0], [0.0, 0.0, 3.995]], "symbols": ["Ge", "Ge", "Ge", "Ge"], "positions_A": [[0.0, 0.0, 0.999], [0.0, 1.412, 2.996], [1.998, 2.825, 2.996], [1.998, 4.238, 0.999]]}, "structure_after_relaxing": {"cell_A": [[3.995, 0.0, 0.0], [0.0, 5.65, 0.0], [0.0, 0.0, 3.995]], "symbols": ["Ge", "Ge", "Ge", "Ge"], "positions_A": [[0.0, 0.0, 0.999], [0.0, 1.412, 2.996], [1.998, 2.825, 2.996], [1.998, 4.238, 0.999]]}}, "superlattice_before_relaxing": {"cell_A": [[7.99, 0.0, 0.0], [0.0, 11.3, 0.0], [0.0, 0.0, 32.086]], "symbols": ["Zn", "Se", "Zn", "Se", "Zn", "Se", "Zn", "Se", "Zn", "Se", "Zn", "Se", "Zn", "Se", "Zn", "Se", "Zn", "Se", "Zn", "Se", "Zn", "Se", "Zn", "Se", "Zn", "Se", "Zn", "Se", "Zn", "Se", "Zn", "Te", "Zn", "Se", "Zn", "Se", "Zn", "Se", "Zn", "Se", "Zn", "Se", "Zn", "Se", "Zn", "Se", "Zn", "Se", "Zn", "Se", "Zn", "Se", "Zn", "Se", "Zn", "Se", "Zn", "Se", "Zn", "Se", "Zn", "Se", "Zn", "Te", "Ge", "Ge", "Ge", "Ge", "Ge", "Ge", "Ge", "Ge", "Ge", "Ge", "Ge", "Ge", "Ge", "Ge", "Ge", "Ge", "Ge", "Ge", "Ge", "Ge", "Ge", "Ge", "Ge", "Ge", "Ge", "Ge", "Ge", "Ge", "Ge", "Ge", "Ge", "Ge", "Ge", "Ge", "Ge", "Ge", "Ge", "Ge", "Ge", "Ge", "Ge", "Ge", "Ge", "Ge", "Ge", "Ge", "Ge", "Ge", "Ge", "Ge", "Ge", "Ge", "Ge", "Ge", "Ge", "Ge", "Ge", "Ge", "Ge", "Ge", "Ge", "Ge", "Ge", "Ge"], "positions_A": [[0.008, 0.001, 1.007], [0.016, 1.438, 3.0], [1.998, 2.857, 3.012], [1.998, 4.234, 1.007], [0.09, 0.089, 5.033], [0.016, 1.438, 7.066], [1.998, 2.857, 7.054], [1.998, 4.239, 5.033], [0.012, 5.629, 1.007], [0.019, 7.03, 3.006], [1.998, 8.476, 3.017], [1.998, 9.879, 1.007], [7.988, 5.649, 5.033], [0.019, 7.03, 7.06], [1.998, 8.476, 7.048], [1.998, 9.882, 5.033], [3.987, 0.001, 1.007], [3.98, 1.438, 3.0], [5.993, 2.83, 3.019], [5.993, 4.233, 1.007], [3.906, 0.089, 5.033], [3.98, 1.438, 7.066], [5.993, 2.83, 7.046], [5.993, 4.231, 5.033], [3.984, 5.629, 1.007], [3.976, 7.03, 3.006], [5.993, 8.397, 2.931], [5.993, 9.889, 1.007], [3.998, 5.649, 5.033], [3.976, 7.03, 7.06], [5.993, 8.397, 7.135], [5.993, 9.885, 5.033], [0.008, 0.001, 9.059], [0.016, 1.438, 11.052], [1.998, 2.857, 11.064], [1.998, 4.234, 9.059], [0.09, 0.089, 13.085], [0.016, 1.438, 15.119], [1.998, 2.857, 15.107], [1.998, 4.239, 13.085], [0.012, 5.629, 9.059], [0.019, 7.03, 11.058], [1.998, 8.476, 11.07], [1.998, 9.879, 9.059], [7.988, 5.649, 13.085], [0.019, 7.03, 15.112], [1.998, 8.476, 15.101], [1.998, 9.882, 13.085], [3.987, 0.001, 9.059], [3.98, 1.438, 11.052], [5.993, 2.83, 11.072], [5.993, 4.233, 9.059], [3.906, 0.089, 13.085], [3.98, 1.438, 15.119], [5.993, 2.83, 15.099], [5.993, 4.231, 13.085], [3.984, 5.629, 9.059], [3.976, 7.03, 11.058], [5.993, 8.397, 10.983], [5.993, 9.889, 9.059], [3.998, 5.649, 13.085], [3.976, 7.03, 15.112], [5.993, 8.397, 15.187], [5.993, 9.885, 13.085], [7.99, 0.0, 17.104], [7.99, 1.412, 19.101], [1.998, 2.825, 19.101], [1.998, 4.238, 17.104], [7.99, 0.0, 21.099], [7.99, 1.412, 23.096], [1.998, 2.825, 23.096], [1.998, 4.238, 21.099], [7.99, 0.0, 25.094], [7.99, 1.412, 27.092], [1.998, 2.825, 27.092], [1.998, 4.238, 25.094], [7.99, 0.0, 29.089], [7.99, 1.412, 31.087], [1.998, 2.825, 31.087], [1.998, 4.238, 29.089], [7.99, 5.65, 17.104], [7.99, 7.062, 19.101], [1.998, 8.475, 19.101], [1.998, 9.888, 17.104], [7.99, 5.65, 21.099], [7.99, 7.062, 23.096], [1.998, 8.475, 23.096], [1.998, 9.888, 21.099], [7.99, 5.65, 25.094], [7.99, 7.062, 27.092], [1.998, 8.475, 27.092], [1.998, 9.888, 25.094], [7.99, 5.65, 29.089], [7.99, 7.062, 31.087], [1.998, 8.475, 31.087], [1.998, 9.888, 29.089], [3.995, 0.0, 17.104], [3.995, 1.412, 19.101], [5.993, 2.825, 19.101], [5.993, 4.238, 17.104], [3.995, 0.0, 21.099], [3.995, 1.412, 23.096], [5.993, 2.825, 23.096], [5.993, 4.238, 21.099], [3.995, 0.0, 25.094], [3.995, 1.412, 27.092], [5.993, 2.825, 27.092], [5.993, 4.238, 25.094], [3.995, 0.0, 29.089], [3.995, 1.412, 31.087], [5.993, 2.825, 31.087], [5.993, 4.238, 29.089], [3.995, 5.65, 17.104], [3.995, 7.062, 19.101], [5.993, 8.475, 19.101], [5.993, 9.888, 17.104], [3.995, 5.65, 21.099], [3.995, 7.062, 23.096], [5.993, 8.475, 23.096], [5.993, 9.888, 21.099], [3.995, 5.65, 25.094], [3.995, 7.062, 27.092], [5.993, 8.475, 27.092], [5.993, 9.888, 25.094], [3.995, 5.65, 29.089], [3.995, 7.062, 31.087], [5.993, 8.475, 31.087], [5.993, 9.888, 29.089]]}, "superlattice_after_relaxing": {"cell_A": [[7.99, 0.0, 0.0], [0.0, 11.3, 0.0], [0.0, 0.0, 32.086]], "symbols": ["Zn", "Se", "Zn", "Se", "Zn", "Se", "Zn", "Se", "Zn", "Se", "Zn", "Se", "Zn", "Se", "Zn", "Se", "Zn", "Se", "Zn", "Se", "Zn", "Se", "Zn", "Se", "Zn", "Se", "Zn", "Se", "Zn", "Se", "Zn", "Te", "Zn", "Se", "Zn", "Se", "Zn", "Se", "Zn", "Se", "Zn", "Se", "Zn", "Se", "Zn", "Se", "Zn", "Se", "Zn", "Se", "Zn", "Se", "Zn", "Se", "Zn", "Se", "Zn", "Se", "Zn", "Se", "Zn", "Se", "Zn", "Te", "Ge", "Ge", "Ge", "Ge", "Ge", "Ge", "Ge", "Ge", "Ge", "Ge", "Ge", "Ge", "Ge", "Ge", "Ge", "Ge", "Ge", "Ge", "Ge", "Ge", "Ge", "Ge", "Ge", "Ge", "Ge", "Ge", "Ge", "Ge", "Ge", "Ge", "Ge", "Ge", "Ge", "Ge", "Ge", "Ge", "Ge", "Ge", "Ge", "Ge", "Ge", "Ge", "Ge", "Ge", "Ge", "Ge", "Ge", "Ge", "Ge", "Ge", "Ge", "Ge", "Ge", "Ge", "Ge", "Ge", "Ge", "Ge", "Ge", "Ge", "Ge", "Ge", "Ge", "Ge"], "positions_A": [[0.004, -0.023, 0.956], [0.017, 1.296, 3.041], [1.997, 2.708, 3.007], [1.997, 4.143, 1.004], [0.086, -0.057, 5.062], [0.012, 1.296, 7.082], [1.998, 2.709, 7.042], [1.997, 4.097, 5.026], [0.005, 5.615, 0.933], [0.021, 6.871, 3.041], [1.997, 8.311, 3.026], [1.997, 9.789, 1.042], [7.987, 5.506, 5.064], [0.019, 6.893, 7.076], [1.997, 8.337, 7.034], [1.997, 9.74, 5.024], [3.989, -0.023, 0.956], [3.976, 1.296, 3.041], [5.992, 2.672, 3.029], [5.992, 4.14, 1.034], [3.909, -0.057, 5.062], [3.983, 1.296, 7.082], [5.993, 2.69, 7.034], [5.992, 4.092, 5.029], [3.988, 5.615, 0.933], [3.972, 6.871, 3.041], [5.992, 8.22, 2.904], [5.992, 9.786, 1.005], [3.998, 5.505, 5.064], [3.976, 6.893, 7.076], [5.993, 8.261, 7.114], [5.992, 9.737, 4.998], [0.007, -0.139, 9.07], [0.014, 1.295, 11.059], [1.998, 2.708, 11.032], [1.998, 4.092, 9.041], [0.087, -0.073, 13.082], [0.016, 1.355, 15.088], [1.998, 2.843, 15.167], [1.998, 4.087, 13.045], [0.013, 5.488, 9.07], [0.02, 6.891, 11.064], [1.998, 8.337, 11.034], [1.998, 9.743, 9.038], [7.989, 5.486, 13.075], [0.018, 6.94, 15.085], [1.998, 8.46, 15.149], [1.998, 9.735, 13.038], [3.989, -0.139, 9.07], [3.983, 1.295, 11.058], [5.993, 2.689, 11.036], [5.993, 4.095, 9.039], [3.909, -0.073, 13.082], [3.981, 1.355, 15.088], [5.994, 2.82, 15.151], [5.994, 4.084, 13.038], [3.983, 5.488, 9.07], [3.977, 6.891, 11.064], [5.993, 8.256, 10.96], [5.993, 9.748, 9.04], [3.998, 5.486, 13.075], [3.978, 6.94, 15.085], [5.994, 8.361, 15.267], [5.993, 9.729, 13.067], [7.992, 0.026, 17.198], [7.988, 1.575, 19.099], [1.998, 2.98, 19.12], [1.998, 4.283, 17.065], [7.99, 0.146, 21.093], [7.991, 1.564, 23.088], [1.998, 2.976, 23.113], [1.998, 4.382, 21.116], [7.99, 0.148, 25.082], [7.99, 1.559, 27.077], [1.997, 2.97, 27.102], [1.997, 4.387, 25.107], [7.989, 0.166, 29.079], [7.987, 1.448, 31.154], [1.997, 2.836, 30.979], [1.997, 4.401, 29.093], [7.995, 5.671, 17.22], [7.988, 7.24, 19.102], [1.998, 8.647, 19.108], [1.998, 9.933, 17.032], [7.991, 5.796, 21.087], [7.991, 7.209, 23.087], [1.998, 8.622, 23.11], [1.998, 10.035, 21.115], [7.991, 5.797, 25.082], [7.991, 7.207, 27.077], [1.997, 8.62, 27.106], [1.997, 10.036, 25.107], [7.992, 5.815, 29.081], [7.986, 7.107, 31.15], [1.997, 8.499, 30.992], [1.997, 10.056, 29.097], [3.995, 0.026, 17.198], [3.998, 1.575, 19.099], [5.993, 2.989, 19.11], [5.993, 4.284, 17.042], [3.996, 0.146, 21.093], [3.994, 1.564, 23.088], [5.993, 2.974, 23.11], [5.993, 4.384, 21.113], [3.995, 0.148, 25.082], [3.994, 1.559, 27.077], [5.992, 2.971, 27.105], [5.993, 4.386, 25.107], [3.995, 0.166, 29.079], [3.997, 1.448, 31.154], [5.992, 2.847, 30.992], [5.992, 4.405, 29.097], [3.992, 5.671, 17.22], [3.999, 7.24, 19.102], [5.993, 8.656, 19.14], [5.993, 9.925, 17.065], [3.995, 5.796, 21.087], [3.995, 7.209, 23.087], [5.993, 8.619, 23.12], [5.993, 10.038, 21.139], [3.994, 5.797, 25.082], [3.994, 7.207, 27.077], [5.992, 8.618, 27.101], [5.993, 10.035, 25.109], [3.993, 5.815, 29.081], [3.998, 7.107, 31.15], [5.992, 8.504, 30.969], [5.992, 10.057, 29.082]]}, "run_times": ["r²SCAN+rVV10 relaxation of a strained layer in VASP, 2 runs (4 to 32 atoms): 65 to 1,284 s each on 16 vCPUs (Intel Xeon).", "r²SCAN and HSE06 levels of a strained layer in VASP, 2 runs (4 to 32 atoms): 246 to 1,425 s each on 16 vCPUs (AMD EPYC, Intel Xeon).", "r²SCAN levels of a strained layer, without and with spin–orbit coupling, in VASP, 2 runs (4 to 32 atoms): 62 to 992 s each on 16 vCPUs (AMD EPYC, Intel Xeon).", "r²SCAN relaxation of the superlattice in VASP (128 atoms): 3,928 s on 60 vCPUs (AMD EPYC)."]}